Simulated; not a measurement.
{"formula": "Rh2SnP", "space_group": "P2_1/c", "property": "electric field gradients and quadrupole couplings", "method": {"name": "r²SCAN", "program": "dft", "known_error": "In our tests on 74 crystals, 83 quadrupole couplings of various elements lay typically 10% from the measured ones, and within 25% four times in five, though small ones can be far off."}, "notes": ["The gradients are for atoms at rest. Vzz is the tensor's principal value of largest size. A site's number counts its element's sites in the structure's order.", "Spin–orbit coupling is left out, which can move the gradients at and beside Sn. In our tests it moved some heavy elements' by next to nothing, and Bi's in Bi₂Se₃ by over half."], "caution": "Some of these results are doubtful; see the notes after them.", "values": {"sites": {"Rh1": {"Vzz_1e21_V_per_m2": -1.31, "asymmetry": 0.3}, "Rh2": {"Vzz_1e21_V_per_m2": -3.19, "asymmetry": 0.48}, "Sn": {"Vzz_1e21_V_per_m2": 11.1, "asymmetry": 0.9}, "P": {"Vzz_1e21_V_per_m2": -3.94, "asymmetry": 0.44, "Vzz_axis": "at 27° to its shortest bond (to Rh)"}}}, "structure": {"cell": {"a": 7.26, "b": 6.277, "c": 5.578, "beta": 90.38}, "sites": [["Rh", "4e", 0.0907, 0.2043, 0.4987], ["Rh", "4e", 0.3182, 0.7128, 0.0075], ["Sn", "4e", 0.3857, 0.1036, 0.211], ["P", "4e", 0.1183, 0.5603, 0.3048]], "relaxed_in": "r²SCAN", "starting_structure": "a calculated one from the Alexandria database"}, "ground_state": {"method": "r²SCAN", "program": "dft", "energy_above_hull_meV_per_atom": 0, "magnetic_order": "none"}, "notes_on_the_results": {"notes": ["By Löwdin's projections, P's p orbital along the axis of Vzz holds 1.21 electrons, and the two across it 1.11 each on average. These counts move charge from anions to cations, so they compare only between sites with like neighbours, and to about 0.03 electron. In our tests an imbalance of under 0.2 electron followed the gradient poorly.", "At Rh1, Rh2 and Sn, a coarser mesh of k-points may change the gradient by up to a quarter, or by 0.04 × 10²¹ V/m² where it is small.", "Where the asymmetry is near 1, Vzz's sign and axis say little."]}, "run_times": {"this_property": ["r²SCAN single point with electric field gradients, 2 runs (16 atoms): 19 s (360 k-points) and 42 s (700 k-points) on 16 vCPUs (Intel Xeon).", "r²SCAN single point (16 atoms, 360 k-points): 41 s on 16 vCPUs (Intel Xeon).", "Together these used 27 vCPU-minutes."]}}